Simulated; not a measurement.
{"formula": "Pr14C14Cl9", "space_group": "Pc", "property": "relaxed structure and formation energy", "method": {"name": "r²SCAN", "program": "our DFT code", "known_error": "On compounds of trivalent lanthanides with 4f in the core in our tests, it missed measured volumes by 1.5% and five formation enthalpies by 0.1 eV per atom on average. Its competing phases and elements may have used any of our builds. Put on one zero, their energies agreed within 0.13 meV per atom in nine of ten, but about one magnetic run in fifty ended in another state."}, "notes": ["A learned potential took the relaxation's first steps, and DFT finished it. No distortion of lower symmetry was looked for, except any that an order of spins or orbitals brings, so the crystal may be unstable against one.", "The hull is built from a list of measured and predicted phases of these elements, in the same method. Most of those were relaxed by a learned potential and then loosely by DFT, which in a few left the potential's cell as it was.", "The states at the Fermi level are averaged over about 0.1 eV.", "A label such as Pr1 counts that element's sites, in the structure's order.", "The formation energy is relative to double hcp Pr, graphite and Cl₂ molecules.", "Our list of phases has no other structure of this formula, so none was compared.", "Pr is calculated as trivalent, with its 4f electrons held in the core, so their moment and levels are left out. Its PAW file is pslibrary's, regenerated with an added f projector that was set by agreement with VASP.", "Holding 4f in the core leaves false steps in formation energy from one lanthanide to the next. The energy above the hull mostly cancels these steps. A frozen 4f shell overstates the lanthanides' contraction."], "values": {"formation_energy_eV_per_atom": -1.199, "energy_above_hull_meV_per_atom": 0, "band_gap_eV": 0.0, "states_at_fermi_level_per_eV_per_atom": 0.28, "unenhanced_sommerfeld_coefficient_mJ_per_K2_per_mol_of_atoms": 0.66, "density_g_per_cm3": 5.33, "volume_Å3_per_atom": 20.71, "magnetic_order_without_4f_moments": "none", "dimensions_of_bonding": 3, "is_polar": true, "nearest_neighbours_Å": {"C–C": 1.32, "Pr–C": 2.41, "Pr–Cl": 2.89}, "neighbours": {"Pr1 and Pr14": "6 C at 2.61 to 2.84 Å, 3 Cl (2 at 2.92 to 2.98 and 1 at 3.32 to 3.36 Å) and 1 Pr at 3.50 to 3.52 Å", "Pr2 and Pr11": "5 C at 2.42 to 2.78 Å and 3 Cl at 2.89 to 3.24 Å", "Pr3, Pr9 and Pr10": "5 C at 2.41 to 2.97 Å, 3 Cl at 2.94 to 3.24 Å and 1 Pr at 3.49 to 3.52 Å", "Pr4": "5 C at 2.41 to 2.98 Å and 3 Cl (1 at 3.03, 1 at 3.07 and 1 at 3.21 Å)", "Pr5 and Pr7": "4 C at 2.42 to 2.72 Å and 3 Cl at 3.02 to 3.42 Å [more Cl from 3.89 Å]", "Pr6": "4 C at 2.42 to 2.72 Å, 4 Cl at 3.02 to 3.84 Å and 4 Pr at 3.69 to 3.89 Å [2 more C at 3.75 to 3.78 Å]", "Pr8": "4 C at 2.44 to 2.70 Å, 4 Cl (3 at 3.05 to 3.19 and 1 at 3.91 Å) and 4 Pr at 3.69 to 3.93 Å [2 more C at 3.77 to 3.79 Å]", "Pr12": "6 C at 2.61 to 2.85 Å, 3 Cl (1 at 2.95, 1 at 2.97 and 1 at 3.30 Å) and 1 Pr at 3.49 Å", "Pr13": "6 C at 2.61 to 2.80 Å and 3 Cl (1 at 2.93, 1 at 2.98 and 1 at 3.36 Å)", "C1, C2, C3, C4, C5, C6, C7, C8, C9, C10, C11, C12, C13 and C14": "1 C at 1.32 to 1.35 Å and 5 Pr at 2.41 to 2.98 Å", "Cl1 and Cl8": "4 Pr at 2.89 to 3.02 Å", "Cl2 and Cl9": "5 Pr (4 at 2.92 to 3.05 and 1 at 3.84 to 3.91 Å)", "Cl3, Cl4, Cl6 and Cl7": "5 Pr at 2.97 to 3.36 Å", "Cl5": "6 Pr at 3.06 to 3.51 Å"}, "shortest_distances_of_other_pairs_Å": {"Pr–Pr": 3.48}, "lowest_mixture_of_other_formulas": [{"formula": "Pr8C8Cl5", "space_group": "P2_1/c", "share_of_atoms": 0.568, "formation_energy_eV_per_atom": -1.184, "structure_is_from": "the Materials Project"}, {"formula": "Pr3C3Cl2", "space_group": "P2_1/c", "share_of_atoms": 0.432, "formation_energy_eV_per_atom": -1.22, "structure_is_by_analogy": true}], "energy_above_that_mixture_meV_per_atom": 0}, "structure": {"cell": {"a": 7.677, "b": 29.936, "c": 6.868, "beta": 103.85}, "sites": [["Pr", "2a", 0, 0.0302, 0], ["Pr", "2a", 0.0089, 0.3984, 0.5189], ["Pr", "2a", 0.0791, 0.1035, 0.507], ["Pr", "2a", 0.0856, 0.33, 0.0116], ["Pr", "2a", 0.1598, 0.1712, 0.9927], ["Pr", "2a", 0.1621, 0.2586, 0.4986], ["Pr", "2a", 0.5538, 0.4561, 0.2906], ["Pr", "2a", 0.6218, 0.0436, 0.271], ["Pr", "2a", 0.6326, 0.3858, 0.7774], ["Pr", "2a", 0.7015, 0.1125, 0.7567], ["Pr", "2a", 0.7098, 0.3181, 0.2698], ["Pr", "2a", 0.7818, 0.1857, 0.2645], ["Pr", "2a", 0.7868, 0.2466, 0.7678], ["Pr", "2a", 0.9288, 0.4693, 0.0202], ["C", "2a", 0.0141, 0.1955, 0.6085], ["C", "2a", 0.0193, 0.2355, 0.1102], ["C", "2a", 0.6964, 0.4799, 0.6784], ["C", "2a", 0.7589, 0.4062, 0.1742], ["C", "2a", 0.7673, 0.02, 0.6557], ["C", "2a", 0.8067, 0.4492, 0.6292], ["C", "2a", 0.8293, 0.0952, 0.1599], ["C", "2a", 0.8396, 0.3357, 0.6718], ["C", "2a", 0.8795, 0.0506, 0.6077], ["C", "2a", 0.88, 0.3803, 0.1168], ["C", "2a", 0.9014, 0.165, 0.6563], ["C", "2a", 0.9101, 0.2665, 0.1596], ["C", "2a", 0.9502, 0.1205, 0.1044], ["C", "2a", 0.9598, 0.3096, 0.614], ["Cl", "2a", 0.2048, 0.4738, 0.4081], ["Cl", "2a", 0.2693, 0.0269, 0.3887], ["Cl", "2a", 0.2727, 0.4131, 0.9121], ["Cl", "2a", 0.3429, 0.0838, 0.8903], ["Cl", "2a", 0.3599, 0.3587, 0.3937], ["Cl", "2a", 0.4399, 0.1325, 0.3727], ["Cl", "2a", 0.4444, 0.3031, 0.876], ["Cl", "2a", 0.512, 0.2438, 0.3794], ["Cl", "2a", 0.5115, 0.1903, 0.8756]], "relaxed_in": "r²SCAN", "before_relaxation": {"source": "a calculated one from the Materials Project", "space_group": "Pc", "cell": {"a": 7.693, "b": 29.935, "c": 6.912, "beta": 103.86}, "sites": [["Pr", "2a", 0, 0.0312, 0], ["Pr", "2a", 0.0096, 0.398, 0.5243], ["Pr", "2a", 0.0761, 0.1039, 0.5022], ["Pr", "2a", 0.0854, 0.3301, 0.0126], ["Pr", "2a", 0.1534, 0.1712, 0.99], ["Pr", "2a", 0.1572, 0.2593, 0.4941], ["Pr", "2a", 0.5621, 0.4553, 0.3041], ["Pr", "2a", 0.625, 0.0439, 0.2721], ["Pr", "2a", 0.6355, 0.3848, 0.7893], ["Pr", "2a", 0.7031, 0.1128, 0.7609], ["Pr", "2a", 0.7096, 0.3187, 0.2748], ["Pr", "2a", 0.7776, 0.1854, 0.2664], ["Pr", "2a", 0.783, 0.2476, 0.7683], ["Pr", "2a", 0.9327, 0.4684, 0.0301], ["C", "2a", 0.0105, 0.1966, 0.6071], ["C", "2a", 0.0125, 0.2358, 0.1075], ["C", "2a", 0.7044, 0.4807, 0.6928], ["C", "2a", 0.7645, 0.406, 0.1846], ["C", "2a", 0.7711, 0.0196, 0.656], ["C", "2a", 0.808, 0.4488, 0.6399], ["C", "2a", 0.8269, 0.0954, 0.1606], ["C", "2a", 0.8399, 0.3354, 0.6767], ["C", "2a", 0.8793, 0.0513, 0.6078], ["C", "2a", 0.8845, 0.3801, 0.1226], ["C", "2a", 0.9012, 0.1652, 0.6552], ["C", "2a", 0.906, 0.267, 0.16], ["C", "2a", 0.9478, 0.1213, 0.1042], ["C", "2a", 0.9581, 0.3094, 0.6137], ["Cl", "2a", 0.2086, 0.4734, 0.4166], ["Cl", "2a", 0.2657, 0.027, 0.3859], ["Cl", "2a", 0.2738, 0.4126, 0.9165], ["Cl", "2a", 0.336, 0.0841, 0.8914], ["Cl", "2a", 0.3594, 0.3577, 0.4004], ["Cl", "2a", 0.4413, 0.1322, 0.3739], ["Cl", "2a", 0.4451, 0.3025, 0.8823], ["Cl", "2a", 0.5112, 0.2444, 0.3824], ["Cl", "2a", 0.513, 0.19, 0.8781]]}}, "notes_on_the_results": {"notes": ["Through its 4 to 6 C and 3 to 4 Cl, each Pr shares faces with 2 to 6 Pr, edges with 7 to 10 Pr, and corners with 2 to 7 Pr.", "The relaxed crystal is itself among the listed phases, one from the Materials Project, and the Materials Project or the COD lists a sample in its space group.", "No lower state came from starting with parallel spins."]}, "run_times": {"relaxation_and_ground_state": ["The learned potential PET-OMat, first guess at the structure, which DFT may not use (74 atoms): 17 s on 4 vCPUs (AMD EPYC).", "Our DFT code, r²SCAN single point, 5 runs (74 atoms): from 73 s (24 k-points, light settings) to 3.4 min (60 k-points) on 16 vCPUs, summing to 10 min.", "Our DFT code, r²SCAN relaxation (74 atoms, 30 k-points, 7 steps): 3.6 min on 16 vCPUs (Intel Xeon).", "Our DFT code, r²SCAN single point with band energies (74 atoms, 30 k-points, bands at 75 k-points): 6.3 min on 16 vCPUs (Intel Xeon).", "Together these used 5.4 vCPU-hours."]}}